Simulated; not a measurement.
{"formula": "BaCa2Si2", "space_group": "P2_1/m", "property": "band gap", "method": {"name": "HSE06, without phonons or spin–orbit coupling", "program": "dft", "known_error": "In our tests HSE06 closed several narrow gaps, of up to 0.3 eV, and an optical one of 0.75 eV. A zero can also be false where the real crystal has a lower symmetry."}, "values": {"band_gap_eV": 0.0}, "structure": {"cell": {"a": 5.346, "b": 4.579, "c": 12.398, "beta": 96.43}, "sites": [["Ba", "2e", 0.1802, 0.25, 0.2446], ["Ca", "2e", 0.3455, 0.25, 0.8844], ["Ca", "2e", 0.7514, 0.25, 0.5061], ["Si", "2e", 0.2872, 0.25, 0.6442], ["Si", "2e", 0.8769, 0.25, 0.9865]], "relaxed_in": "r²SCAN", "starting_structure": "a calculated one from the Alexandria database"}, "ground_state": {"method": "r²SCAN", "program": "dft", "energy_above_hull_meV_per_atom": 99, "band_gap_eV": 0.0, "magnetic_order": "none"}, "notes_on_the_results": {"notes": ["The valence and conduction bands overlap, by at least 0.29 eV."]}, "run_times": {"this_property": ["HSE06 single point with band energies (10 atoms, 50 k-points, bands at 6 k-points): 19 s on 16 vCPUs (AMD EPYC)."]}}